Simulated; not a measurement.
{"formula": "In4AsP3", "space_group": "P-43m", "property": "doping limits", "method": {"name": "r²SCAN+rVV10 supercells of the charged native defects, at one k-point, corrected for their size, and set against HSE06's band edges, with the energies of some that come near setting a limit from a larger supercell of 96 atoms", "program": "VASP 6.6.1, with our DFT code for the band edges and the permittivity, and pydefect 0.10.1 for the correction", "known_error": "Where two crystals' limits differed by 0.75 eV or more, the one with the lower value had reached the higher measured carrier density in 26 of 26 p-type pairs, mostly against three oxides, and 36 of 47 n-type ones, and in wide gaps the limits can be too hopeful by 0.7 eV or more."}, "notes": ["A limit is the Fermi level at which the first of these native defects costs nothing, and says nothing of whether a dopant dissolves or is shallow."], "caution": "The crystal's structure or ground state is in some doubt; see the notes after the results.", "values": {"host_band_gap_eV": 1.14, "p_type_limit_above_valence_band_eV": -0.47, "n_type_limit_below_conduction_band_eV": -0.92, "growth_for_these_limits": "the best for each doping"}, "structure": {"cell": {"a": 5.934}, "sites": [["In", "4e", 0.2539, 0.2539, 0.2539], ["As", "1a", 0, 0, 0], ["P", "3c", 0, 0.5, 0.5]], "relaxed_in": "r²SCAN+rVV10", "starting_structure": "an ordered model of a disordered alloy, made by putting other elements into a structure from the Materials Project or the Crystallography Open Database and relaxing it with the learned potential PET-OMat"}, "ground_state": {"method": "r²SCAN+rVV10", "program": "our DFT code", "energy_above_hull_meV_per_atom": 4, "magnetic_order": "none"}, "notes_on_the_results": {"notes": ["The limits are from vacancies of In, As and P; interstitial In, As and P; the antisites In on As, In on P, As on In, As on P, P on In and P on As. Net charges are in brackets, with any spin. The elements' usual charges are no guide here, so each is taken with its electrons paired at growing charges of both signs, up to one that is too great for it, and beyond 4 only as far as its ions' full charges lead. Unpaired electrons are tried where one of those states has a level for them. A listed state needn't be the defect's stable one anywhere in the gap, and at a high charge may include carriers that the host traps beside it. A defect that rebuilds its bonds in a way that wasn't calculated may cost less, which would make a limit too hopeful. The supercell has 48 atoms, and its images lie 10.3 Å apart. There, at one mean-value k-point, away from Γ, VASP relaxed 204 defect structures with PBEsol, and then, with r²SCAN+rVV10, each defect's best at each charge that it held. A relaxation stops, often at its first step in the second functional, once it is predicted to gain under 4 meV more in the first or 8 meV in the second, and that gain is counted. One that runs out of steps may have up to 50 meV left. The size correction (after Kumagai and Oba) uses a static permittivity of 13.1.", "Aligned by the mean electrostatic potential, HSE06's valence-band top lies 0.21 eV below r²SCAN+rVV10's, and its conduction-band bottom 0.13 eV above r²SCAN+rVV10's, whose gap is 0.81 eV with the supercell's settings. The chemical potentials are bounded by the crystal's competing phases, calculated in our DFT code with r²SCAN+rVV10 at 0 K. Any lower form of its own formula is ignored. These energies put the crystal 4 meV per atom above its competing phases of other formulas, which is within the functional's error, so it is taken as level with them, which narrows the chemical potentials' range or fixes them.", "With r²SCAN+rVV10, VASP also relaxed the defects that come within 0.2 eV of setting a limit in a larger supercell, of 96 atoms whose images lie 14.5 Å apart, and corrected them likewise. That changed their energies by −0.08 eV for interstitial In (3+), +0.04 eV for P on In (2+), +0.02 eV for As on In (2+), −0.02 eV for the P vacancy (3+), −0.20 eV for In on P (4+), −0.05 eV for the As vacancy (3+), −0.14 eV for the In vacancy (3−), +0.04 eV for the P vacancy (3−), −0.05 eV for the P vacancy (4−, spin 1/2), +0.04 eV for the As vacancy (3−), −0.05 eV for the As vacancy (4−, spin 1/2), 0.00 eV for In on P (2−), 0.00 eV for the P vacancy (2−, spin 1/2) and +0.01 eV for In on As (2−). The results include those changes, while the structures and the other defects' energies are the first cell's. The first cell alone gave a p-type limit of −0.49 eV and an n-type limit of −0.93 eV. In our tests, doubling the cell once more moved such defects' pinning levels by 0.03 eV on average, either way, and by 0.16 at most.", "p-type limit: −0.47 eV, counted from the valence-band top into the gap, and so inside the band. Only with the Fermi level there would P on In (2+) and interstitial In (3+) cost nothing. This is with chemical potentials, counted from the elements at 0 K, of −0.42 eV for In, −0.30 eV for As and −0.28 eV for P, in equilibrium with solid InP from the Materials Project and solid InAs from the Materials Project.", "In that growth, with the Fermi level at the valence-band top, the formation energies, in the order in which the donors would pin it, are 0.95 eV for P on In (2+), 1.42 eV for interstitial In (3+), 0.97 eV for As on In (2+), 1.73 eV for the P vacancy (3+), 2.44 eV for In on P (4+), 1.96 eV for the As vacancy (3+), 2.14 eV for the In vacancy (3+), 2.93 eV for In on As (4+), 2.35 eV for interstitial As (3+), 2.44 eV for In on P (3+, spin 1/2), 2.56 eV for interstitial P (3+), 2.81 eV for In on As (3+, spin 1/2), 1.97 eV for interstitial In (2+, spin 1/2), 2.04 eV for the P vacancy (2+, spin 1/2), 2.13 eV for In on P (2+), 2.15 eV for the As vacancy (2+, spin 1/2), 2.52 eV for interstitial P (2+, spin 1/2), 2.58 eV for the In vacancy (2+, spin 1/2), 2.59 eV for In on As (2+), 2.64 eV for interstitial As (2+, spin 1/2), 1.42 eV for As on In (+, spin 1/2), 1.75 eV for P on In (+, spin 1/2), 1.80 eV for the P vacancy (+), 2.09 eV for the As vacancy (+), 2.37 eV for In on P (+, spin 1/2), 2.39 eV for interstitial P (+), 2.51 eV for interstitial As (+), 2.59 eV for interstitial In (+), 2.64 eV for In on As (+, spin 3/2) and 2.65 eV for the In vacancy (+). Where a defect costs more at a greater charge, by these energies it never takes that charge with the Fermi level in the gap. P on In (2+) has 3 P at 2.25 Å and 1 As at 2.38 Å, where In had 3 P at 2.56 Å and 1 As at 2.61 Å.", "n-type limit: −0.92 eV, counted from the conduction-band bottom into the gap, and so inside the band. Only with the Fermi level there would the In vacancy (3−) and the P vacancy (3−) cost nothing. This is with chemical potentials, counted from the elements at 0 K, of −0.05 eV for In, −0.67 eV for As and −0.66 eV for P, in equilibrium with solid InP from the Materials Project and solid InAs from the Materials Project.", "In that growth, with the Fermi level at the conduction-band bottom, the formation energies, in the order in which the acceptors would pin it, are 2.75 eV for the In vacancy (3−), 2.75 eV for the P vacancy (3−), 3.89 eV for the P vacancy (4−, spin 1/2), 1.97 eV for In on P (2−), 3.01 eV for the As vacancy (3−), 4.14 eV for the As vacancy (4−, spin 1/2), 2.13 eV for In on As (2−), 2.18 eV for the P vacancy (2−, spin 1/2), 2.50 eV for the As vacancy (2−, spin 1/2), 5.09 eV for In on P (4−), 5.25 eV for In on As (4−), 5.74 eV for As on P (4−), 4.55 eV for As on P (3−, spin 1/2), 3.12 eV for As on P (2−), 1.57 eV for the P vacancy (−), 3.24 eV for the In vacancy (2−, spin 1/2), 6.72 eV for As on In (4−), 6.75 eV for P on In (4−), 8.79 eV for As on In (5−, spin 1/2), 5.39 eV for As on In (3−, spin 1/2), 10.96 eV for As on In (6−), 11.02 eV for P on In (6−), 1.85 eV for In on P (−, spin 1/2), 12.98 eV for P on In (7−, spin 1/2), 5.71 eV for P on In (3−, spin 1/2), 9.53 eV for P on In (5−, spin 1/2), 1.97 eV for the As vacancy (−), 2.05 eV for In on As (−, spin 1/2), 6.25 eV for interstitial In (3−), 4.24 eV for As on In (2−), 6.48 eV for interstitial P (3−), 6.72 eV for interstitial As (3−), 4.54 eV for P on In (2−), 5.02 eV for interstitial As (2−, spin 1/2), 5.51 eV for interstitial In (2−, spin 1/2), 5.62 eV for interstitial P (2−, spin 1/2), 3.39 eV for interstitial P (−), 3.55 eV for As on In (−, spin 1/2), 3.60 eV for interstitial As (−), 3.83 eV for P on In (−, spin 1/2), 3.83 eV for the In vacancy (−, spin 1) and 4.41 eV for interstitial In (−). Where a defect costs more at a greater charge, by these energies it never takes that charge with the Fermi level in the gap. For a lower form of interstitial In (3−) and interstitial In (4−) there is only a rough estimate from PBEsol, by which each would pin the Fermi level later. Around the In vacancy (3−), its 3 nearest P (at first 2.56 Å away) move about 0.3 Å inwards, and its nearest As (at first 2.61 Å away) moves about 0.45 Å inwards.", "In on As (6+), In on As (5+), In on P (6+), In on P (5+), As on In (4+), As on In (3+), As on P (2+), As on P (+), P on In (4+), P on In (3+), P on As (2+) and P on As (+) are left out, since each doesn't hold that charge here, and takes electrons from the valence band or from distant atoms. In on As (3−), In on P (3−), As on P (−), P on As (2−) and P on As (−) are left out, since each doesn't hold that charge here, and gives electrons to the conduction band or to distant atoms. Whether a defect holds a charge was tested only in PBEsol or r²SCAN, so a state that is left out might be held with the Fermi level between r²SCAN's band edge and HSE06's. Both limits lie beyond r²SCAN's own band edges, so such a state could pin the Fermi level sooner. A hole or an electron in a wide orbital that is made of a band's own states is taken to move with that band's edge from r²SCAN to HSE06. The formation energies above include that change, which is 0.25 eV for As on In (6−), 0.13 eV for As on In (5−, spin 1/2), 0.13 eV for P on In (5−, spin 1/2) and 0.13 eV for P on In (7−, spin 1/2). Far inside a band, a charge state that wasn't calculated can form first. So may one that the defect doesn't hold at the band's edge. Such a limit can therefore be too hopeful, by up to about 1 eV.", "The remaining notes are on the crystal's structure and ground state.", "At its size, the gap in r²SCAN+rVV10 is typically 20 to 40% too narrow, by our tests, and can be under half the real one."]}, "run_times": {"this_property": ["Our DFT code, r²SCAN single point, 2 runs (8 atoms): 5 s (54 k-points) and 9 s (256 k-points) on 4 vCPUs (AMD EPYC).", "Our DFT code, r²SCAN single point with band energies, 3 runs (8 atoms): from 7 s (108 k-points, bands at 3 k-points) to 14 s (108 k-points, bands at 51 k-points) on 4 vCPUs (AMD EPYC), summing to 28 s.", "Our DFT code, HSE06 single point (8 atoms, 5×5×5 k-mesh): 20 s on 16 vCPUs (AMD EPYC).", "Our DFT code, r²SCAN DFPT Γ-point phonons, permittivity and Born charges with their ground state (8 atoms, 108 k-points, 108-point k-mesh for the density and further k-points of its own for the field's response): 34 s on 16 vCPUs (AMD EPYC).", "pydefect, finite-size charge corrections, 295 runs: 2 to 4 s each on 4 vCPUs, summing to 13 min.", "Its runs, timed or not, include those on the perfect crystal, and any on an element, but not those behind its hull of competing phases."]}}